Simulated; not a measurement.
{"formula": "Ba2LaSnS5", "space_group": "Cmc2_1", "property": "relaxed structure and formation energy", "method": {"name": "r²SCAN+rVV10", "program": "dft", "known_error": "On compounds with a large volume per atom in our tests, it missed measured formation enthalpies by 0.06 eV per atom and volumes by 1.7% on average. Its competing phases and elements may have used one too. Put on one zero, their energies agreed within 0.13 meV per atom in nine of ten, but about one magnetic run in fifty ended in another state."}, "notes": ["A learned potential took the relaxation's first steps, and DFT finished it. No distortion of lower symmetry was looked for, except any that an order of spins or orbitals brings, so the crystal may be unstable against one.", "The values with spin–orbit coupling rest on a further run, with no atom moved. All the others leave it out.", "The hull is built from a list of measured and predicted phases of these elements, in the same method. Most of those were relaxed by a learned potential and then loosely by DFT, which in a few left the potential's cell as it was.", "The states at the Fermi level are averaged over about 0.1 eV.", "A label such as Ba1 counts that element's sites, in the structure's order.", "Our list of phases has no other structure of this formula, so none was compared."], "values": {"formation_energy_eV_per_atom": -1.93, "energy_above_hull_meV_per_atom": 56, "cohesive_energy_eV_per_atom": 4.99, "band_gap_eV": 0.0, "states_at_fermi_level_per_eV_per_atom": 0.05, "unenhanced_sommerfeld_coefficient_mJ_per_K2_per_mol_of_atoms": 0.13, "density_g_per_cm3": 4.55, "volume_Å3_per_atom": 28.06, "magnetic_order": "none", "formation_energy_with_spin_orbit_eV_per_atom": -1.929, "band_gap_with_spin_orbit_eV": 0.0, "states_at_fermi_level_with_spin_orbit_per_eV_per_atom": 0.05, "dimensions_of_bonding": 3, "is_polar": true, "nearest_neighbours_Å": {"Sn–S": 2.43, "La–S": 2.76, "Ba–S": 3.2}, "neighbours": {"Ba1": "8 S at 3.20 to 3.43 Å", "Ba2": "8 S at 3.21 to 3.75 Å [1 more S at 4.17 Å]", "La": "6 S at 2.76 to 3.02 Å [LaS₆ octahedron, angles 78 to 102°]", "Sn": "5 S (4 at 2.43 to 2.66 and 1 at 3.28 Å)", "S1": "2 Sn at 2.49 Å (129° apart), 1 La at 3.02 Å and 2 Ba at 3.37 and 3.75 Å", "S2": "2 La at 2.90 Å (102° apart) and 3 Ba (1 at 3.20 and 2 at 3.28 Å)", "S3": "1 Sn at 2.66 Å, 2 La at 2.97 Å and 3 Ba (2 at 3.43 and 1 at 3.52 Å)", "S4": "1 La at 2.76 Å, 4 Ba (2 at 3.23 and 2 at 3.25 Å) and 1 Sn at 3.28 Å", "S5": "1 Sn at 2.43 Å and 4 Ba (2 at 3.21 and 2 at 3.26 Å)"}, "shortest_distances_of_other_pairs_Å": {"La–Sn": 3.86, "Ba–La": 4.0}, "lowest_mixture_of_other_formulas": [{"formula": "Ba2SnS4", "space_group": "P2_1/c", "share_of_atoms": 0.389, "formation_energy_eV_per_atom": -1.707, "structure_is_from": "the Materials Project"}, {"formula": "BaLa2S4", "space_group": "Pnma", "share_of_atoms": 0.389, "formation_energy_eV_per_atom": -2.527, "structure_is_by_analogy": true}, {"formula": "BaSnS2", "space_group": "P2_1/c", "share_of_atoms": 0.222, "formation_energy_eV_per_atom": -1.53, "structure_is_from": "the Materials Project"}], "energy_above_that_mixture_meV_per_atom": 56}, "structure": {"cell": {"a": 4.508, "b": 17.993, "c": 12.454}, "sites": [["Ba", "4a", 0, 0.1125, 0], ["Ba", "4a", 0, 0.128, 0.3709], ["La", "4a", 0, 0.2121, 0.668], ["Sn", "4a", 0, 0.4561, 0.2331], ["S", "4a", 0, 0.0448, 0.6473], ["S", "4a", 0, 0.2898, 0.0215], ["S", "4a", 0, 0.3198, 0.3167], ["S", "4a", 0, 0.365, 0.6831], ["S", "4a", 0, 0.4952, 0.9155]], "relaxed_in": "r²SCAN+rVV10", "before_relaxation": {"source": "a calculated one from the Alexandria database", "space_group": "Cmc2_1", "cell": {"a": 4.494, "b": 18.267, "c": 12.778}, "sites": [["Ba", "4a", 0, 0.1125, 0], ["Ba", "4a", 0, 0.1296, 0.37], ["La", "4a", 0, 0.2122, 0.6653], ["Sn", "4a", 0, 0.4558, 0.2307], ["S", "4a", 0, 0.0476, 0.6387], ["S", "4a", 0, 0.2884, 0.0215], ["S", "4a", 0, 0.3206, 0.3111], ["S", "4a", 0, 0.3635, 0.6822], ["S", "4a", 0, 0.4954, 0.9109]]}}, "notes_on_the_results": {"notes": ["Through its 8 S, Ba1 shares faces with 3 Ba, edges with 3 Ba, 3 La and 4 Sn, and corners with 4 Ba and 3 La. Through its 8 S, Ba2 shares faces with 3 Ba and 1 La, edges with 3 Ba, 2 La and 2 Sn, and corners with 4 Ba, 2 La and 3 Sn. Through its 6 S, La shares a face with 1 Ba, edges with 5 Ba, 2 La and 2 Sn, and corners with 5 Ba and 1 Sn. Through its 5 S, Sn shares edges with 6 Ba and 2 La, and corners with 3 Ba, 1 La and 2 Sn (Sn–S–Sn 129°).", "The formation energy is relative to bcc Ba, double hcp La, grey Sn and orthorhombic S₈.", "No lower state came from starting with parallel spins."]}, "run_times": {"relaxation_and_ground_state": ["The learned potential PET-MAD, first guess at the structure, which DFT may not use (18 atoms): 9 s on 4 vCPUs (AMD EPYC).", "r²SCAN+rVV10 single point (18 atoms, 20 k-points, spin-polarised): 41 s on 4 vCPUs (AMD EPYC).", "r²SCAN+rVV10 single point, 4 runs (18 atoms): from 11 s (80 k-points, light settings) to 33 s (180 k-points) on 16 vCPUs (AMD EPYC), summing to 86 s.", "r²SCAN+rVV10 relaxation (18 atoms, 80 k-points, 7 steps): 42 s on 16 vCPUs (AMD EPYC).", "r²SCAN+rVV10 single point with band energies (18 atoms, 120 k-points, bands at 99 k-points): 42 s on 16 vCPUs (AMD EPYC).", "r²SCAN+rVV10 single point with density of states (18 atoms, 60 k-points, 480-point k-mesh for the density of states): 29 s on 16 vCPUs (AMD EPYC).", "r²SCAN+rVV10+SOC single point with density of states (18 atoms, 60 k-points, 480-point k-mesh for the density of states): 3.6 min on 16 vCPUs (AMD EPYC).", "Together these used 1.9 vCPU-hours."]}}